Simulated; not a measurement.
{"reaction": "Rh(acac)(cod) → Rh(cod) + acac", "what": "Loss of acac from (acetylacetonato)(1,5-cyclooctadiene)rhodium as a radical, in the gas", "ligands": {"acac": "acetylacetonato", "cod": "1,5-cyclooctadiene"}, "about": "Each species is calculated as one uncharged molecule in vacuum, in its lowest form found, whatever its form in a real solid, liquid or vapour. Molecules are chosen to fill series, and some have never been made.", "series": ["Loss of acac from M(acac)(cod) as a radical, in the gas", "Loss of X from Rh(cod)X as a radical, in the gas", "Loss of acac from Rh(acac)Z (Z neutral) as a radical, in the gas"], "method": {"program": "The DFT code, in Gaussian basis sets, with all electrons and scalar relativity (X2C).", "structures": "Shapes, conformers and spins were searched with the learned potential OrbMol-v2. The lowest few of each spin were then relaxed in PBE0-D3(BJ), which also gave the harmonic vibrations. That used x2c-TZVPPall on C and H, and the energies' basis on other atoms.", "energies": "Single points on those structures, each with a search for lower electronic states, in x2c-TZVPPall (quadruple zeta from K on) with added diffuse functions, and with no counterpoise correction. Open shells are unrestricted, and so is a singlet where that lowers it. Each species has the spin that is lowest in ωB97M-V, which is the main method. ωB97M(2) is a double hybrid. Its second-order term can fail badly for a partly filled d shell, above all in the first row.", "CCSD(T)": "On restricted Hartree–Fock orbitals, in x2c-TZVPPall, plus MP2's change on going to x2c-QZVPPall with added diffuse functions. Hf to Hg instead have cc-pwCVTZ-PP and cc-pwCVQZ-PP, with core potentials. The valence is correlated, with any shells just under it, and the rest is frozen. It isn't extrapolated to a complete basis.", "thermal_terms": "An ideal gas at 1 bar, of rigid rotors with PBE0-D3(BJ)'s unscaled harmonic vibrations. The entropy of modes under about 100 cm⁻¹ is damped by Grimme's formula. Only one conformer counts, so entropies and free energies of floppy molecules are rough. All the methods share these terms, and the spin–orbit shift.", "charges_and_bond_orders": "Intrinsic charges and spin populations come from the DFT code's own form of intrinsic atomic orbitals, and bond orders are Wiberg–Mayer indices in similar orbitals.", "spin_orbit_coupling": "Its shift is that of self-consistent two-component PBE0, in a triple-zeta basis with spin–orbit core potentials on heavy atoms. A light degenerate radical has its first-order lowering instead, and a free F, Cl or Br atom has its hydride's shift plus that lowering (an atom's from the DFT code's built-in PBE atom)."}, "check_against_measurements": "This reaction counts as unchecked, as the check had too few cases like it. On 30 measured transition metals' bond enthalpies (nearly all to F, Cl or methyl, and none of them to Zr or Hf), ωB97M-V is off by a mean of 18 kJ/mol (4.8%), and passes the marks that were set beforehand.", "check_of_the_search": "Of 139 random reactions that were searched again, with 2.5 times the effort and other random starts, 0 of 263 species and 2 of 32 saddles came out over 4 kJ/mol lower. The largest fall in a barrier was 41 kJ/mol (13%). The reaction enthalpies moved by a mean of 0.1 kJ/mol (0.04%). That leaves out 1 whose repeat hadn't ended.", "products_less_reactants": {"enthalpy_at_298_K_kJ_per_mol": {"ωB97M-V": 417.1, "PBE0-D3(BJ)": 410.7, "r²SCAN-D4": 429.3, "ωB97M(2)": 446.4, "CCSD(T)": 435.0}, "agreement": "The 5 values agree on its sign. They span 36 kJ/mol, or 9% of ωB97M-V's.", "its_parts_kJ_per_mol": {"ωB97M-V electronic energy": 433.8, "spin–orbit shift": -0.2, "PBE0-D3(BJ) zero-point energy": -19.2, "heating to 298 K": 2.6}, "PBE0-D3(BJ)_entropy_at_298_K_J_per_mol_K": 227, "ωB97M-V_Gibbs_energy_at_1_bar_kJ_per_mol": {"298 K": 349, "500 K": 302, "700 K": 254}, "D3(BJ)_dispersion's_part_of_PBE0's_value_kJ_per_mol": 18.3}, "the_broken_bond_in_PBE0-D3(BJ)": {"ligand": "acac", "binds": "by 2 of its 2 possible donor atoms", "distances_Å": {"Rh–O": [2.04, 2.04]}, "sum_of_those_bonds'_orders": 0.68, "ligand's_intrinsic_charge_e": -0.52, "ligand's_Bader_charge_e": -0.64, "electronic_energy_to_part_the_unrelaxed_fragments_kJ_per_mol": 493, "their_relaxation_afterwards_kJ_per_mol": {"the rest": -7, "the ligand": -59}}, "ceilings_on_the_rate": {"method": "A rough ceiling, as no path was searched: the equilibrium constant, times the rate at which the two products would rejoin if every collision of hard spheres 5 Å across did so, and at most kT/h. A barrier to rejoining, a change of spin or the need to line up makes the real rate lower, perhaps by powers of ten. It's the forward rate alone, in the high-pressure limit, so a small molecule at a reactor's pressure can be far slower, and a surface far faster. The rates aren't checked against measurements, and an error of 10 kJ/mol changes one 8-fold at 300 °C. The methods share their entropies, whose error can be tenfold too, and isn't in the spread.", "200 °C": {"log10_of_the_rate_per_s": {"ωB97M-V": -24.4, "PBE0-D3(BJ)": -23.7, "r²SCAN-D4": -25.7, "ωB97M(2)": -27.6, "CCSD(T)": -26.3}, "spread_across_methods_in_powers_of_ten": 3.9, "in_ωB97M-V": {"set_by": "the products' parting", "ΔH_kJ_per_mol": 417, "log10_of_the_prefactor_of_exp(−ΔH/RT)_per_s": 21.6}}, "300 °C": {"log10_of_the_rate_per_s": {"ωB97M-V": -16.3, "PBE0-D3(BJ)": -15.7, "r²SCAN-D4": -17.4, "ωB97M(2)": -19.0, "CCSD(T)": -17.9}, "spread_across_methods_in_powers_of_ten": 3.2, "in_ωB97M-V": {"set_by": "the products' parting", "ΔH_kJ_per_mol": 416, "log10_of_the_prefactor_of_exp(−ΔH/RT)_per_s": 21.6}}, "400 °C": {"log10_of_the_rate_per_s": {"ωB97M-V": -10.6, "PBE0-D3(BJ)": -10.1, "r²SCAN-D4": -11.6, "ωB97M(2)": -12.9, "CCSD(T)": -12.0}, "spread_across_methods_in_powers_of_ten": 2.8, "in_ωB97M-V": {"set_by": "the products' parting", "ΔH_kJ_per_mol": 415, "log10_of_the_prefactor_of_exp(−ΔH/RT)_per_s": 21.6}}}, "species": [{"species": "Rh(acac)(cod)", "name": "(acetylacetonato)(1,5-cyclooctadiene)rhodium", "formula": "C13H19O2Rh", "spin": "singlet", "spins_tried": ["singlet", "triplet"], "starts_relaxed": {"by the learned potential": 54, "by DFT, until clearly higher": 2}, "in_PBE0-D3(BJ)": {"bonds_to_the_centre": [{"ligand": "acac", "count": 1, "binds": "by 2 of its 2 possible donor atoms", "distances_Å": {"Rh–O": [2.04, 2.04]}, "sum_of_those_bonds'_orders": 0.68, "ligand's_intrinsic_charge_e": -0.52}, {"ligand": "cod", "count": 1, "binds": "by 4 of its 4 possible donor atoms", "distances_Å": {"Rh–C": [2.087, 2.087, 2.103, 2.103]}, "sum_of_those_bonds'_orders": 2.07, "ligand's_intrinsic_charge_e": -0.15}], "angles_degrees": {"O–Rh–O": [91], "O–Rh–cod": [134]}, "centre's_charge_e": {"intrinsic": 0.67, "Bader": 0.69}, "dipole_moment_D": 0.66, "highest_filled_level_eV": -5.79, "orbital_gap_eV": 4.77, "zero_point_energy_kJ_per_mol": 779.6, "entropy_at_298_K_J_per_mol_K": 527, "strongest_harmonic_infrared_bands_[cm⁻¹,km/mol]": [[1449, 136], [1506, 83], [1574, 352], [1645, 611], [3017, 99]], "atoms_Å": "Rh 0.000 0.000 0.000; C 3.220 -1.672 -2.330; C 2.479 -1.123 -1.146; O 1.283 -0.783 -1.380; C 3.141 -1.035 0.082; C 2.604 -0.551 1.278; C 3.471 -0.529 2.504; O 1.431 -0.110 1.450; H 2.703 -2.563 -2.693; H 4.252 -1.926 -2.097; H 3.199 -0.938 -3.137; H 4.167 -1.373 0.108; H 4.457 -0.952 2.326; H 2.975 -1.084 3.303; H 3.577 0.502 2.847; C -2.033 2.227 0.301; C -1.660 2.154 -1.182; C -1.109 0.808 -1.573; C -1.660 -0.428 -1.219; C -2.942 -0.585 -0.430; C -2.669 -0.726 1.069; C -1.445 0.034 1.506; C -1.135 1.350 1.146; H -1.957 3.260 0.645; H -3.075 1.938 0.452; H -0.885 2.896 -1.391; H -2.517 2.422 -1.814; H -0.441 0.817 -2.429; H -1.367 -1.282 -1.824; H -3.599 0.264 -0.626; H -3.479 -1.467 -0.787; H -2.498 -1.780 1.302; H -3.545 -0.423 1.656; H -0.954 -0.357 2.393; H -0.420 1.871 1.777"}}, {"species": "Rh(cod)", "name": "(1,5-cyclooctadiene)rhodium", "formula": "C8H12Rh", "spin": "doublet", "⟨S²⟩_in_ωB97M-V": 0.755, "spins_tried": ["doublet", "quartet"], "starts_relaxed": {"by the learned potential": 46, "by DFT, until clearly higher": 3}, "in_PBE0-D3(BJ)": {"bonds_to_the_centre": [{"ligand": "cod", "count": 1, "binds": "by 4 of its 4 possible donor atoms", "distances_Å": {"Rh–C": [2.103, 2.104, 2.114, 2.114]}, "sum_of_those_bonds'_orders": 2.13, "ligand's_intrinsic_charge_e": -0.33}], "centre's_charge_e": {"intrinsic": 0.33, "Bader": 0.21}, "centre's_intrinsic_spin_population": 0.81, "dipole_moment_D": 0.4, "highest_filled_level_eV": -4.47, "orbital_gap_eV": 3.42, "zero_point_energy_kJ_per_mol": 474.7, "entropy_at_298_K_J_per_mol_K": 380, "strongest_harmonic_infrared_bands_[cm⁻¹,km/mol]": [[3010, 93], [3062, 80], [3096, 35], [3113, 35], [3131, 55]], "atoms_Å": "Rh 0.000 0.000 0.000; C 2.752 0.582 0.831; C 1.909 1.163 1.984; C 0.442 0.798 1.907; C -0.519 1.597 1.267; C -0.225 2.876 0.525; C 0.980 2.790 -0.433; C 1.177 1.416 -1.039; C 2.004 0.435 -0.469; H 3.103 -0.412 1.118; H 3.654 1.194 0.697; H 2.321 0.809 2.931; H 2.005 2.251 2.006; H 0.081 0.111 2.671; H -1.553 1.482 1.590; H -0.075 3.708 1.225; H -1.118 3.128 -0.052; H 1.893 3.085 0.087; H 0.843 3.522 -1.232; H 0.975 1.332 -2.105; H 2.393 -0.333 -1.137"}}, {"species": "acac", "name": "the neutral radical of the acetylacetonato ligand", "formula": "C5H7O2", "smiles": "CC(=O)C=C(C)[O]", "spin": "doublet", "⟨S²⟩_in_ωB97M-V": 0.77}], "run_times": ["search over shapes, conformers and spins, with the learned potential OrbMol-v2, 3 runs (14 to 35 atoms): 49 to 341 s each on 4 vCPUs (AMD EPYC).", "PBE0-D3(BJ) relaxations and vibrations, in the DFT code (35 atoms): 550 s on 16 vCPUs (AMD EPYC).", "single points in four functionals, with PBE0's charges and bond orders, in the DFT code (35 atoms): 467 s on 16 vCPUs (AMD EPYC).", "PBE0-D3(BJ) relaxations and vibrations, in the DFT code (21 atoms): 564 s on 8 vCPUs (AMD EPYC).", "single points in four functionals, with PBE0's charges and bond orders, in the DFT code (21 atoms): 343 s on 8 vCPUs (AMD EPYC).", "PBE0-D3(BJ) relaxations and vibrations, in the DFT code (14 atoms): 62 s on 4 vCPUs (AMD EPYC).", "single points in four functionals, with PBE0's charges and bond orders, in the DFT code (14 atoms): 60 s on 4 vCPUs (AMD EPYC).", "PBE0 single points without and with spin–orbit coupling, in the DFT code (35 atoms): 34 s on 16 vCPUs (AMD EPYC).", "CCSD(T) in a triple-zeta basis, and MP2 in a quadruple-zeta one, in the DFT code, 2 runs (21 to 35 atoms): 117 to 131 s each on one H200.", "PBE0 single points without and with spin–orbit coupling, in the DFT code (21 atoms): 114 s on 8 vCPUs (AMD EPYC).", "PBE0 single points without and with spin–orbit coupling, in the DFT code (14 atoms): 97 s on 4 vCPUs (AMD EPYC).", "CCSD(T) in a triple-zeta basis, and MP2 in a quadruple-zeta one, in the DFT code (14 atoms): 330 s on 16 vCPUs (AMD EPYC).", "PBE0-D3(BJ) single points of the two unrelaxed fragments, in the DFT code (21 atoms): 17 s on 16 vCPUs (AMD EPYC)."]}